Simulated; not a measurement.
{"formula": "K2CdP2O6", "space_group": "C2/m", "property": "relaxed structure and formation energy", "method": {"name": "r²SCAN", "program": "dft", "known_error": "On oxides and halides in our tests, it missed measured formation enthalpies by 0.07 eV per atom and volumes by 1% on average. Its competing phases and elements may have used any of our builds. Put on one zero, their energies agreed within 0.13 meV per atom in nine of ten, but about one magnetic run in fifty ended in another state."}, "notes": ["A learned potential took the relaxation's first steps, and DFT finished it. No distortion of lower symmetry was looked for, except any that an order of spins or orbitals brings, so the crystal may be unstable against one.", "The hull is built from a list of measured and predicted phases of these elements, in the same method. Most of those were relaxed by a learned potential and then loosely by DFT, which in a few left the potential's cell as it was.", "A label such as O1 counts that element's sites, in the structure's order.", "The formation energy is relative to bcc K, hcp Cd, black P (measured enthalpies usually start from red P or else from white P, which lies higher) and O₂ molecules.", "Our list of phases has no other structure of this formula, so none was compared.", "The gap in r²SCAN is typically 20 to 30% too narrow, by our tests."], "values": {"formation_energy_eV_per_atom": -2.213, "energy_above_hull_meV_per_atom": 31, "cohesive_energy_eV_per_atom": 4.63, "band_gap_eV": 4.23, "gap_is_direct": false, "least_direct_gap_eV": 4.59, "density_g_per_cm3": 3.67, "volume_Å3_per_atom": 14.33, "magnetic_order": "none", "dimensions_of_bonding": 3, "is_polar": false, "nearest_neighbours_Å": {"P–O": 1.53, "Cd–O": 2.28, "K–O": 2.78}, "neighbours": {"K": "9 O at 2.78 to 2.95 Å", "Cd": "6 O (4 at 2.28 and 2 at 2.34 Å) [CdO₆ octahedron, angles 86 to 94°]", "P": "3 O (1 at 1.53 and 2 at 1.54 Å) and 1 P at 2.19 Å", "O1": "1 P at 1.53 Å, 1 Cd at 2.34 Å (P–O–Cd 174°) and 3 K (1 at 2.88 and 2 at 2.95 Å)", "O2": "1 P at 1.54 Å, 1 Cd at 2.28 Å (P–O–Cd 146°) and 3 K (1 at 2.78, 1 at 2.87 and 1 at 2.95 Å)"}, "shortest_distances_of_other_pairs_Å": {"K–P": 3.29, "K–K": 3.61, "K–Cd": 3.62}, "lowest_mixture_of_other_formulas": [{"formula": "K2CdP2O7", "space_group": "C2/c", "share_of_atoms": 0.727, "formation_energy_eV_per_atom": -2.336, "structure_is_from": "the Materials Project"}, {"formula": "K5P3O10", "space_group": "C2/c", "share_of_atoms": 0.218, "formation_energy_eV_per_atom": -2.455, "structure_is_by_analogy": true}, {"formula": "Cd3P2", "space_group": "P4_2/nmc", "share_of_atoms": 0.045, "formation_energy_eV_per_atom": -0.15, "structure_is_from": "the Materials Project"}, {"formula": "CdP2", "space_group": "P4_12_12", "share_of_atoms": 0.009, "formation_energy_eV_per_atom": -0.203, "structure_is_from": "the Materials Project"}], "energy_above_that_mixture_meV_per_atom": 31}, "structure": {"cell": {"a": 9.927, "b": 5.659, "c": 6.614, "beta": 121.98}, "sites": [["K", "4i", 0.2135, 0, 0.6943], ["Cd", "2a", 0, 0, 0], ["P", "4i", 0.4565, 0, 0.3096], ["O", "4i", 0.2754, 0, 0.1716], ["O", "8j", 0.0258, 0.2746, 0.2702]], "relaxed_in": "r²SCAN", "before_relaxation": {"source": "a calculated one from the Alexandria database", "space_group": "C2/m", "cell": {"a": 10.087, "b": 5.722, "c": 6.693, "beta": 121.52}, "sites": [["K", "4i", 0.2141, 0, 0.6927], ["Cd", "2a", 0, 0, 0], ["P", "4i", 0.4562, 0, 0.31], ["O", "4i", 0.2775, 0, 0.175], ["O", "8j", 0.0253, 0.2749, 0.2708]]}}, "notes_on_the_results": {"notes": ["Through its 6 O, Cd shares corners with 6 P. Through its 3 O, P shares corners with 3 Cd. That count leaves out K.", "No moments survive from a start with parallel spins.", "The band gap is indirect, from the zone-boundary point k = (0.5, 0.5, −0.5) to the zone-boundary point k = (0, 0, 0.5). The least direct gap lies at the zone-boundary point k = (0, 0, 0.5). Here k is in the reciprocal axes of the conventional cell."]}, "run_times": {"relaxation_and_ground_state": ["The learned potential PET-MAD, first guess at the structure, which DFT may not use (11 atoms): 17 s on 4 vCPUs (AMD EPYC).", "r²SCAN single point, 2 runs (11 atoms): 21 s (280 k-points) and 26 s (60 k-points, spin-polarised) on 4 vCPUs (Intel Xeon).", "r²SCAN relaxation (11 atoms, 60 k-points, 5 steps): 18 s on 4 vCPUs (Intel Xeon).", "r²SCAN single point with band energies, 2 runs (11 atoms, 60 k-points): 17 s (bands at 46 k-points) and 20 s (bands at 117 k-points) on 4 vCPUs (Intel Xeon).", "Together these used 7.9 vCPU-minutes."]}}